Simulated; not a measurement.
{"formula": "Ba2MgIn3Ge4", "space_group": "P-4m2", "property": "Bader charges", "method": {"name": "r²SCAN, with Bader's analysis of the density", "program": "our DFT code", "known_error": "In our tests on over 100 crystals, our DFT code's and VASP's mean charges of an element differed by 0.01 e in the median, and by about 0.3 e at most, in perchlorates, where our DFT code's match a calculation with all the electrons."}, "notes": ["Sites are numbered by element in the order of the structure's list, and are given only where an element's atoms differ by 0.05 e or more.", "A Bader charge is not an oxidation state: in a salt it's usually smaller, and in an alloy it also counts how the atoms share the space.", "Our own script averages the atoms' charges, and gives any maximum of the density on a bond between two like atoms of a non-metal or metalloid to those atoms.", "Electrons between the atoms, as in an electride, count as an atom's unless the density has a maximum there."], "structure": {"cell": {"a": 4.996, "c": 10.641}, "sites": [["Ba", "2g", 0, 0.5, 0.2629], ["Mg", "1a", 0, 0, 0], ["In", "1b", 0.5, 0.5, 0], ["In", "2g", 0, 0.5, 0.6204], ["Ge", "1c", 0.5, 0.5, 0.5], ["Ge", "1d", 0, 0, 0.5], ["Ge", "2g", 0, 0.5, 0.8748]], "relaxed_in": "r²SCAN", "starting_structure": "a calculated one from the Alexandria database"}, "values": {"mean_charges_e": {"Ba": 1.28, "Mg": 1.45, "In": 0.13, "Ge": -1.1}, "charges_of_unlike_sites_e": {"In1": 0.06, "In2": 0.17, "Ge1": -0.72, "Ge2": -0.74, "Ge3": -1.47}, "mean_basin_volumes_Å3": {"Ba": 28.6, "Mg": 8.8, "In": 25.0, "Ge": 31.2}}, "ground_state": {"method": "r²SCAN", "program": "our DFT code", "energy_above_hull_meV_per_atom": 54, "magnetic_order": "none"}, "run_times": {"this_property": ["Our DFT code, r²SCAN single point with Bader charges (10 atoms, 384 k-points): 47 s on 4 vCPUs (AMD EPYC)."]}}